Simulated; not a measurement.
{"material": "amorphous SiO₂/largely crystalline HfO₂ with an oxide layer of 75% Dy and 25% Sr", "family": "dipole layers between amorphous silica and largely crystalline hafnia", "design": {"dopant": "Dy", "codopant": "Sr", "share": 25}, "added_cations_1e14_per_cm2": {"Dy": 5.44, "Sr": 1.81}, "method": "Learned potentials made this structure. NEP89 quenched the two films, and PET-MAD relaxed them, and then, with every mass set to 25 u, melted the middle of the stack at 5000 K, held it at 3200 K for 4.5 ps, cooled it to 1400 K in 9 ps and then to 100 K, and relaxed it. r²SCAN in our DFT code at 500 eV (PAW, Γ point, dipole correction) then relaxed it for up to 12 steps, towards 0.12 eV/Å. Atoms tagged 0 stayed where the potentials put them, and those tagged 2 moved as one body. The undoped stacks' and crystalline oxides' values were calculated beforehand in our DFT code, with the same PAW files. A threshold shift is the vacuum step of a blank, which is the same stack with a layer of HfO₂, less this stack's. The learned potential is poor for open 4f shells, so it melted Y in place of Dy, and only the DFT relaxation tells the two apart. There Dy is trivalent, with its 4f electrons held in the core, so their levels are left out of the gap.", "check_against_measurements": "This method missed its check: for six elements, differences between mean shifts were 0.32 V off, where 0.25 was allowed and predicting no change gives 0.44. That supports a large change's direction, and not its size. The other quantities are unchecked. Measured with Dy alone, in other stacks: about −0.25 V from a 1 nm cap, of which an unknown share reached the interface (Van Elshocht et al., Journal of Vacuum Science and Technology B 27, 209, 2009). Measured with Sr alone, in other stacks: the most negative of five caps of unknown dose (Kirsch et al., Applied Physics Letters, 2008), whose shifts were 0.25 to 0.6 V in size (Sivasubramani et al., VLSI Symposium 2007).", "limits": "There is no silicon channel, gate metal or fixed charge, and the layer was put at the interface by hand. The potentials have no explicit long-range electrostatics. PET-MAD's energies favour large dipoles more than r²SCAN's do, so it probably exaggerates differences between layers. The slab's free faces can set its gap. The melt's height is fixed by an assumed volume for each oxide, which the added thickness mostly repeats.", "note": "This is one small glass. Its step scatters from glass to glass by 0.6 to 1.2 V, depending on the layer, so only the mean of many is a prediction. A state's shares are as our DFT code divides it among the atoms, and another division would give other shares.", "caution": "Some of these results are doubtful; see the notes after them.", "zero_of_the_shifts": "The blank only adds HfO₂ to HfO₂, which should shift nothing, yet its vacuum step lies 0.26 ± 0.05 V from that of the stack with no layer, for an unknown cause. So the zero of these shifts is unsure by about that much, and those from the blank were mostly more negative than the measured ones.", "threshold_shift_of_all_cells_V": {"mean": -0.654, "standard_error": 0.077, "cells": 128, "mean_from_the_stack_with_no_layer": -0.39}, "r2SCAN": {"vacuum_step_hafnia_less_silica_eV": -0.917, "slab_gap_eV": 4.502, "highest_filled_state_shares": {"O": 0.96, "Si": 0.0, "Hf": 0.04, "Dy": 0.0, "Sr": 0.0}, "lowest_empty_state_shares": {"O": 0.4, "Si": 0.0, "Hf": 0.6, "Dy": 0.0, "Sr": 0.0}, "threshold_shift_V": -0.228, "largest_force_left_eV_per_angstrom": 0.227, "dopants": {"Dy": {"effective_coordination_number": 5.4, "oxygen_bond_angstrom": 2.253, "share_of_its_oxygens_on_Si": 0.56, "share_of_its_oxygens_on_Hf": 0.56}, "Sr": {"effective_coordination_number": 5.84, "oxygen_bond_angstrom": 2.588, "share_of_its_oxygens_on_Si": 0.75, "share_of_its_oxygens_on_Hf": 0.33}}, "Si_O_Si_bridges": 39, "oxygens_on_one_Si": 18, "O_O_bonds": 0}, "structure_from_the_learned_potentials": {"cell_angstrom": [10.5, 10.5, 29.0], "elements": "O O O O O O O O O Si O O Si Si O Si Si Si O O O O O O O Si O O O O O Si O O O O O O O O O O Si Si Si O Si O O O Si O O O Si Si O O Si Si Si O Si O Si Si O O Si O Si Si O Hf O O Hf Hf Hf O O Hf Hf O O O O Hf O O O O Hf Hf Hf Hf Hf O O O O Hf Hf O O O Hf O Hf O O O Hf Hf O O Hf O O Hf O Hf O O O Hf Hf O O O O O O Hf O O O O O O O O O O O O Dy Dy Dy Sr O O O Dy O Dy O Sr Dy O O O O", "tags": "0110111011010100010100100010011100100001110011011111110100010000010011112111221212211112112211111122211222221222112122222212122111112212221211111111111111111111111", "positions_angstrom": [[2.528, 2.356, 7.665], [5.277, 6.553, 9.345], [8.944, 9.989, 10.6], [9.384, 2.866, 5.392], [2.925, 3.121, 12.089], [1.661, 6.356, 13.675], [3.717, 8.95, 12.837], [5.701, 1.542, 8.05], [4.011, 1.816, 10.091], [1.605, 7.769, 9.81], [9.777, 0.232, 5.661], [1.699, 6.641, 11.015], [1.121, 2.605, 8.439], [10.088, 3.007, 15.284], [4.651, 5.591, 5.122], [5.046, 5.304, 8.276], [5.757, 1.38, 6.437], [9.191, 8.884, 9.492], [10.267, 6.33, 7.477], [7.502, 1.22, 12.904], [6.161, 8.542, 7.779], [0.676, 4.146, 8.282], [1.151, 8.688, 12.543], [8.3, 8.687, 6.11], [2.06, 7.514, 8.262], [2.782, 2.344, 6.046], [2.427, 0.574, 11.873], [6.246, 7.569, 5.336], [6.214, 5.723, 7.244], [2.501, 9.007, 10.336], [0.002, 8.014, 9.794], [0.853, 7.074, 12.387], [2.756, 3.814, 5.358], [6.211, 10.37, 5.962], [6.535, 1.946, 10.584], [10.495, 1.789, 7.597], [9.468, 9.701, 8.116], [2.093, 6.323, 5.953], [4.251, 1.66, 5.824], [5.65, 8.991, 10.342], [1.408, 2.204, 9.994], [0.26, 5.956, 15.958], [6.706, 8.83, 6.282], [8.045, 3.649, 5.978], [3.974, 3.332, 13.345], [5.392, 2.567, 12.896], [3.29, 5.213, 5.94], [9.862, 1.552, 14.631], [8.791, 3.774, 15.814], [7.855, 7.789, 9.623], [2.665, 1.935, 11.006], [5.398, 3.953, 9.161], [7.836, 6.925, 15.113], [9.836, 6.646, 12.473], [1.117, 7.121, 6.991], [6.841, 2.51, 12.147], [1.428, 1.684, 5.397], [7.371, 4.934, 5.15], [9.78, 4.975, 8.243], [1.232, 5.25, 14.86], [6.162, 5.963, 5.639], [6.855, 2.518, 6.002], [9.676, 9.382, 6.545], [8.59, 4.231, 7.418], [10.389, 1.69, 5.965], [6.173, 7.952, 9.27], [3.717, 4.89, 7.471], [0.492, 8.458, 6.3], [6.967, 7.747, 13.975], [9.217, 5.186, 9.7], [5.377, 2.345, 9.421], [2.49, 9.445, 11.918], [3.474, 9.181, 23.878], [1.78, 1.52, 19.719], [5.64, 3.209, 19.322], [5.336, 6.239, 18.238], [1.725, 2.78, 23.448], [1.725, 8.029, 23.445], [9.344, 7.298, 16.313], [6.976, 6.74, 23.814], [6.97, 0.693, 19.95], [3.474, 5.365, 22.347], [5.225, 8.028, 23.446], [4.394, 4.873, 13.564], [9.677, 9.061, 15.47], [8.3, 3.324, 18.675], [0.625, 2.842, 16.565], [10.478, 0.115, 22.347], [10.423, 5.634, 20.064], [0.218, 2.775, 19.536], [10.472, 3.93, 23.871], [5.224, 9.495, 22.058], [10.491, 9.545, 18.61], [6.659, 4.536, 18.398], [5.115, 7.222, 19.895], [8.891, 1.751, 19.706], [3.707, 5.513, 17.159], [7.025, 5.638, 20.185], [10.476, 6.741, 23.814], [3.476, 1.49, 23.82], [1.725, 4.244, 22.056], [8.618, 0.013, 14.627], [4.995, 1.374, 19.562], [8.727, 9.499, 22.054], [1.727, 1.518, 21.866], [8.728, 6.77, 21.86], [8.725, 2.778, 23.441], [10.476, 9.182, 23.872], [3.095, 9.091, 17.44], [6.972, 3.929, 23.867], [5.222, 1.516, 21.86], [6.976, 1.489, 23.811], [8.642, 7.023, 19.7], [1.708, 6.801, 19.678], [5.225, 6.767, 21.862], [5.608, 8.209, 14.699], [5.223, 2.779, 23.441], [8.724, 4.247, 22.053], [8.73, 1.519, 21.858], [10.474, 5.364, 22.346], [1.727, 6.766, 21.863], [6.975, 0.113, 22.345], [0.033, 0.32, 20.249], [3.475, 3.932, 23.874], [6.642, 6.668, 12.827], [6.974, 5.364, 22.346], [3.475, 0.114, 22.351], [8.582, 5.928, 17.913], [3.151, 10.32, 15.905], [1.656, 0.204, 18.121], [3.486, 5.842, 20.32], [3.41, 0.41, 20.341], [1.728, 9.493, 22.054], [8.726, 8.031, 23.442], [1.978, 5.411, 18.222], [3.475, 6.739, 23.818], [10.475, 1.49, 23.818], [5.222, 4.246, 22.051], [7.155, 0.136, 15.849], [6.975, 9.18, 23.871], [9.029, 0.485, 18.182], [8.869, 8.395, 17.974], [3.578, 7.353, 16.335], [10.43, 8.138, 20.024], [7.68, 9.095, 13.346], [4.936, 10.393, 18.105], [10.282, 4.374, 18.059], [7.1, 9.882, 18.016], [7.083, 10.12, 11.403], [6.824, 4.554, 14.664], [7.599, 3.895, 12.26], [3.451, 8.181, 19.299], [0.458, 3.975, 14.232], [8.215, 5.841, 11.379], [3.591, 2.392, 14.606], [3.945, 7.016, 13.986], [2.632, 4.868, 15.562], [4.965, 0.15, 14.436], [2.574, 1.853, 16.462], [6.893, 8.233, 19.647], [5.408, 4.354, 16.709], [3.21, 2.332, 18.551], [1.283, 8.138, 17.819]]}, "structure_after_r2SCAN": {"cell_angstrom": [10.5, 10.5, 29.0], "elements": "O O O O O O O O O Si O O Si Si O Si Si Si O O O O O O O Si O O O O O Si O O O O O O O O O O Si Si Si O Si O O O Si O O O Si Si O O Si Si Si O Si O Si Si O O Si O Si Si O Hf O O Hf Hf Hf O O Hf Hf O O O O Hf O O O O Hf Hf Hf Hf Hf O O O O Hf Hf O O O Hf O Hf O O O Hf Hf O O Hf O O Hf O Hf O O O Hf Hf O O O O O O Hf O O O O O O O O O O O O Dy Dy Dy Sr O O O Dy O Dy O Sr Dy O O O O", "tags": "0110111011010100010100100010011100100001110011011111110100010000010011112111221212211112112211111122211222221222112122222212122111112212221211111111111111111111111", "positions_angstrom": [[2.528, 2.356, 7.665], [5.268, 6.568, 9.342], [8.874, 10.021, 10.58], [9.384, 2.866, 5.392], [2.842, 3.307, 11.962], [1.46, 6.732, 13.663], [3.463, 8.972, 12.805], [5.701, 1.542, 8.05], [3.967, 1.86, 10.058], [1.562, 7.872, 9.777], [9.777, 0.232, 5.661], [1.665, 6.833, 11.049], [1.121, 2.605, 8.439], [9.886, 3.531, 15.422], [4.651, 5.591, 5.122], [5.046, 5.304, 8.276], [5.757, 1.38, 6.437], [9.143, 8.908, 9.49], [10.267, 6.33, 7.477], [7.499, 1.507, 12.758], [6.161, 8.542, 7.779], [0.676, 4.146, 8.282], [0.902, 8.964, 12.383], [8.3, 8.687, 6.11], [2.06, 7.514, 8.262], [2.782, 2.344, 6.046], [2.46, 0.714, 11.919], [6.246, 7.569, 5.336], [6.214, 5.723, 7.244], [2.367, 9.198, 10.251], [-0.05, 8.029, 9.741], [0.697, 7.332, 12.316], [2.756, 3.814, 5.358], [6.211, 10.37, 5.962], [6.486, 2.068, 10.536], [10.495, 1.789, 7.597], [9.468, 9.701, 8.116], [2.093, 6.323, 5.953], [4.251, 1.66, 5.824], [5.616, 9.07, 10.304], [1.36, 2.194, 9.985], [-0.034, 6.592, 15.882], [6.706, 8.83, 6.282], [8.045, 3.649, 5.978], [3.871, 3.557, 13.23], [5.236, 2.667, 12.786], [3.29, 5.213, 5.94], [9.434, 2.148, 14.755], [8.655, 4.402, 15.999], [7.811, 7.816, 9.604], [2.632, 2.038, 10.983], [5.38, 3.976, 9.149], [7.737, 7.434, 15.068], [9.696, 6.865, 12.363], [1.117, 7.121, 6.991], [6.701, 2.737, 12.075], [1.428, 1.684, 5.397], [7.371, 4.934, 5.15], [9.78, 4.975, 8.243], [0.95, 5.749, 14.902], [6.162, 5.963, 5.639], [6.855, 2.518, 6.002], [9.676, 9.382, 6.545], [8.59, 4.231, 7.418], [10.389, 1.69, 5.965], [6.131, 7.987, 9.277], [3.717, 4.89, 7.471], [0.492, 8.458, 6.3], [6.774, 8.082, 13.92], [9.195, 5.212, 9.69], [5.328, 2.38, 9.383], [2.332, 9.584, 11.852], [2.945, 10.326, 23.736], [1.273, 2.476, 19.516], [5.0, 4.55, 19.263], [4.782, 7.156, 18.077], [1.196, 3.926, 23.305], [1.196, 9.175, 23.303], [9.135, 8.081, 16.316], [6.448, 7.886, 23.672], [6.44, 1.799, 19.879], [2.945, 6.511, 22.205], [4.696, 9.174, 23.304], [4.304, 5.083, 13.439], [9.441, 9.741, 15.33], [7.762, 4.315, 18.649], [0.476, 3.401, 16.63], [9.95, 1.261, 22.205], [9.893, 6.664, 19.99], [-0.3, 3.747, 19.475], [9.944, 5.076, 23.729], [4.695, 10.641, 21.916], [9.923, 10.565, 18.433], [6.261, 5.608, 18.257], [4.606, 8.219, 19.695], [8.37, 2.739, 19.61], [3.243, 5.994, 17.32], [6.488, 6.8, 20.038], [9.947, 7.887, 23.672], [2.947, 2.636, 23.678], [1.197, 5.39, 21.914], [8.254, 0.586, 14.517], [4.518, 2.669, 19.448], [8.198, 10.645, 21.912], [1.198, 2.664, 21.724], [8.199, 7.916, 21.718], [8.196, 3.924, 23.298], [9.947, 10.328, 23.73], [2.29, 9.435, 17.056], [6.443, 5.075, 23.725], [4.693, 2.662, 21.718], [6.447, 2.635, 23.669], [8.104, 8.112, 19.541], [1.085, 7.708, 19.572], [4.696, 7.913, 21.72], [5.368, 8.393, 14.649], [4.694, 3.925, 23.299], [8.195, 5.393, 21.91], [8.202, 2.665, 21.716], [9.946, 6.51, 22.203], [1.199, 7.912, 21.72], [6.446, 1.258, 22.203], [-0.5, 1.322, 20.087], [2.946, 5.078, 23.731], [6.629, 6.962, 12.776], [6.445, 6.51, 22.203], [2.946, 1.26, 22.209], [8.187, 6.863, 17.863], [2.825, 10.8, 15.821], [1.219, 0.975, 18.004], [2.946, 6.927, 20.157], [2.964, 1.539, 20.166], [1.199, 10.639, 21.912], [8.197, 9.177, 23.3], [1.41, 6.268, 18.19], [2.946, 7.885, 23.675], [9.946, 2.636, 23.675], [4.694, 5.391, 21.909], [6.717, 0.678, 15.65], [6.447, 10.326, 23.729], [8.478, 1.484, 18.043], [8.324, 9.374, 17.803], [2.991, 7.776, 16.219], [9.912, 9.186, 19.873], [7.338, 9.507, 13.322], [4.666, 12.23, 17.703], [9.832, 5.188, 17.915], [6.524, 10.992, 17.866], [7.002, 10.325, 11.311], [6.714, 5.012, 14.63], [7.348, 4.168, 12.197], [2.971, 9.185, 18.905], [0.186, 4.465, 14.29], [8.111, 6.033, 11.292], [3.428, 2.724, 14.525], [3.721, 7.127, 14.074], [2.375, 5.344, 15.596], [4.572, 0.343, 14.246], [2.581, 2.386, 16.497], [6.29, 9.33, 19.409], [5.12, 5.208, 16.584], [2.656, 3.528, 18.465], [0.444, 8.822, 17.574]]}, "notes_on_the_results": {"known_limit": "Where our DFT code holds a lanthanide's 4f shell in the core, it uses pslibrary's PAW files with an added f projector. That projector was set by agreement with VASP, so a repeat in VASP isn't wholly independent. "}, "run_times": ["melt and quench of 2 cells with the learned potential PET-MAD, 64 runs (163 atoms): 3,008 to 5,317 s each on 4 vCPUs (AMD EPYC, Intel Xeon).", "r²SCAN relaxation in our DFT code, 128 runs (163 atoms): 132 to 800 s each on 16 vCPUs (AMD EPYC, Intel Xeon).", "HSE06 single point in our DFT code, 4 runs (163 atoms): 485 to 1,202 s each on 16 vCPUs (AMD EPYC, Intel Xeon)."]}